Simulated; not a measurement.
{"formula": "Na6Hg3F14", "space_group": "P3", "property": "electric field gradients and quadrupole couplings", "method": {"name": "r²SCAN", "program": "dft", "known_error": "These runs use the DFT code's usual PAW data, as the ground state did."}, "notes": ["The gradients are for atoms at rest. Vzz is the tensor's principal value of largest size. A coupling is the size of eQVzz/h, for the isotope's tabulated quadrupole moment Q (Stone, IAEA, INDC(NDS)-0833, 2021). A site's number counts its element's sites in the structure's order.", "Spin–orbit coupling is left out, which can move the gradients at and beside Hg. In our tests it moved some heavy elements' by next to nothing, and Bi's in Bi₂Se₃ by over half.", "The gradients are those of the magnetic state, whose order, uneven filling of the orbitals or slight distortion can give a site a gradient or an asymmetry that the structure's symmetry forbids. Where it makes a site's atoms differ, the largest is given. An NQR line leaves out the hyperfine field of that order, which would split it.", "The remaining notes are on the crystal's structure and ground state.", "r²SCAN can choose the wrong magnetic order, or give one to a crystal that really has none."], "caution": "Some of these results are doubtful; see the notes after them.", "values": {"sites": {"Na1": {"Vzz_1e21_V_per_m2": -0.56, "asymmetry": 0.35, "isotope": "23Na", "quadrupole_coupling_size_MHz": 1.41, "highest_NQR_line_MHz": 0.72}, "Na2": {"Vzz_1e21_V_per_m2": 0.59, "asymmetry": 0.93, "isotope": "23Na", "quadrupole_coupling_size_MHz": 1.47, "highest_NQR_line_MHz": 0.835}, "Hg1": {"Vzz_1e21_V_per_m2": -23.5, "asymmetry": 0.0, "Vzz_axis": "along c (towards a neighbouring F)", "isotope": "201Hg", "quadrupole_coupling_size_MHz": 220, "highest_NQR_line_MHz": 110}, "Hg2": {"Vzz_1e21_V_per_m2": -25.1, "asymmetry": 0.0, "Vzz_axis": "along c (towards a neighbouring F)", "isotope": "201Hg", "quadrupole_coupling_size_MHz": 235, "highest_NQR_line_MHz": 117}, "Hg3": {"Vzz_1e21_V_per_m2": 0.52, "asymmetry": 0.0, "Vzz_axis": "along c", "isotope": "201Hg", "quadrupole_coupling_size_MHz": 4.9, "highest_NQR_line_MHz": 2.45}, "F1": {"Vzz_1e21_V_per_m2": 13.1, "asymmetry": 0.0}, "F2": {"Vzz_1e21_V_per_m2": 13.9, "asymmetry": 0.0}, "F3": {"Vzz_1e21_V_per_m2": 8.36, "asymmetry": 0.04}, "F4": {"Vzz_1e21_V_per_m2": 8.52, "asymmetry": 0.05}, "F5": {"Vzz_1e21_V_per_m2": 21.4, "asymmetry": 0.1}, "F6": {"Vzz_1e21_V_per_m2": 20.4, "asymmetry": 0.09}}}, "structure": {"cell": {"a": 8.369, "c": 5.723}, "sites": [["Na", "3d", 0.0571, 0.4565, 0], ["Na", "3d", 0.2385, 0.2213, 0.4917], ["Hg", "1a", 0, 0, 0.0232], ["Hg", "1b", "1/3", "2/3", 0.5368], ["Hg", "1c", "2/3", "1/3", 0.5135], ["F", "1a", 0, 0, 0.6616], ["F", "1b", "1/3", "2/3", 0.1739], ["F", "3d", 0.0284, 0.2271, 0.2515], ["F", "3d", 0.1557, 0.7254, 0.7709], ["F", "3d", 0.4383, 0.1705, 0.7223], ["F", "3d", 0.5024, 0.3994, 0.3072]], "relaxed_in": "r²SCAN", "starting_structure": "a calculated one from the Alexandria database"}, "ground_state": {"method": "r²SCAN", "program": "dft", "energy_above_hull_meV_per_atom": 78, "magnetic_order": "ferromagnetic", "kind_of_order_is_decided_in_this_method": false}, "notes_on_the_results": {"notes": ["We haven't compared a gradient at Hg1, Hg2 and Hg3 with measurement, so the known error doesn't cover it.", "Where the asymmetry is near 1, Vzz's sign and axis say little.", "The remaining notes are on the crystal's structure and ground state.", "The magnetic order is undecided, since the lowest states are too close to rank with confidence.", "At its size, the gap in r²SCAN is typically 20 to 40% too narrow, by our tests, and can be under half the real one."]}, "run_times": {"this_property": ["r²SCAN single point with electric field gradients (23 atoms, 144 k-points, spin-polarised): 63 s on 4 vCPUs (Intel Xeon)."]}}